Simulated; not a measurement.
{"formula": "K5NbO4Cl2", "space_group": "Amm2", "property": "Bader charges", "method": {"name": "r²SCAN, with Bader's analysis of the density", "program": "our DFT code", "known_error": "In our tests on over 100 crystals, our DFT code's and VASP's mean charges of an element differed by 0.01 e in the median, and by about 0.3 e at most, in perchlorates, where our DFT code's match a calculation with all the electrons."}, "notes": ["A Bader charge is not an oxidation state: in a salt it's usually smaller, and in an alloy it also counts how the atoms share the space.", "Our own script averages the atoms' charges, and gives any maximum of the density on a bond between two like atoms of a non-metal or metalloid to those atoms.", "The remaining notes are on the crystal's structure and ground state.", "In a wide-gap oxide of Ti, V, Nb, Ta, Mo or W, the gap in r²SCAN is typically 0 to 15% below the measured edge of absorption, by our tests."], "values": {"mean_charges_e": {"K": 0.85, "Nb": 2.62, "O": -1.3, "Cl": -0.84}, "mean_basin_volumes_Å3": {"K": 20.9, "Nb": 12.4, "O": 21.2, "Cl": 35.0}}, "structure": {"cell": {"a": 8.321, "b": 10.19, "c": 6.548}, "sites": [["K", "2a", 0, 0, 0], ["K", "8f", 0.2916, 0.1802, 0.3867], ["Nb", "2b", 0.5, 0, 0.8998], ["O", "4c", 0.3216, 0, 0.0703], ["O", "4e", 0.5, 0.1479, 0.7312], ["Cl", "4d", 0, 0.195, 0.6548]], "relaxed_in": "r²SCAN", "starting_structure": "a calculated one from the Alexandria database"}, "ground_state": {"method": "r²SCAN", "program": "our DFT code", "energy_above_hull_meV_per_atom": 49, "magnetic_order": "none"}, "notes_on_the_results": {"notes": ["The basins leave out 2% of the cell, where the density is under 0.001 electrons per bohr³."]}, "run_times": {"this_property": ["Our DFT code, r²SCAN single point with Bader charges (12 atoms, 144 k-points): 11 s on 4 vCPUs (AMD EPYC)."]}}